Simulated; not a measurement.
{"property": "core-level binding energies and their shifts (XPS)", "surface": "α-cristobalite SiO₂(101) with 4.9 single silanols per nm²", "species": "What this step leaves on the surface.", "step": "Co-reactant's ligand exchange, on α-cristobalite SiO₂(101) with 4.9 single silanols per nm²: first GaEt₃ binds at O–H and loses Et as C₂H₆; and in this step NH₃ replaces the grafted group's Et with NH₂, releasing C₂H₆", "equation": "O–GaEt₂* + NH₃ → O–GaEt(NH₂)* + C₂H₆", "notation": "A star marks what is bound to the surface. The atoms before a grafted atom count the surface's hydrogens that its ligands have taken, and it may be bonded to more. Et is ethyl.", "molecules": ["GaEt₃, triethylgallium (TEGa)", "NH₃, ammonia", "C₂H₆, ethane"], "structure_from": "r²SCAN+rVV10 in our DFT code relaxed it, after a search with a learned potential. In that functional the step's energy is -0.85 eV, where a negative one is downhill. That doesn't show that the step occurs, and the product may have lower forms.", "series": ["Core levels after a step on several surfaces: first GaEt₃ binds at X–H and loses Et as C₂H₆; and in this step NH₃ replaces the grafted group's Et with NH₂, releasing C₂H₆, changing the surface", "Core levels after a step on α-cristobalite SiO₂(101) with 4.9 single silanols per nm²: first MEt₃ binds at O–H and loses Et as C₂H₆; and in this step NH₃ replaces the grafted group's Et with NH₂, releasing C₂H₆, changing the central atom M", "Core levels after a step on α-cristobalite SiO₂(101) with 4.9 single silanols per nm²: first GaL₃ binds at O–H and loses L as HL; and in this step NH₃ replaces the grafted group's L with NH₂, releasing HL, changing the ligand L", "Core levels after a step on α-cristobalite SiO₂(101) with 4.9 single silanols per nm²: first GaEt₃ binds at O–H and loses Et as C₂H₆; and in this step HY replaces the grafted group's Et with Y, releasing C₂H₆, changing the molecule HY"], "slab": "The slab was cut from the bulk crystal, with two sheets of tetrahedra. Its lowest layers are held at the bulk's places, and their cut bonds are capped with H. Its top was annealed with the learned potential PET-MAD-S 1.6, and r²SCAN+rVV10 then chose among several forms. Here its cell has 64 O, 32 Si, 22 H, Ga, 2 C and N in all, on 1.63 nm², which makes 0.61 of the added species per nm².", "definition": "A binding energy is the energy that takes one electron out of that atom's core shell, with the other electrons relaxed and the nuclei held, as in the main line of an X-ray photoelectron spectrum (XPS). It counts from the clean face's vacuum level, with the substrate's own lines held where they are on the clean face, as spectra are aligned in practice. A measured spectrum counts from the sample's Fermi level, and so lies several eV lower, so it's the distances between the lines here, the substrate's included, that compare with one. A shift is this line less the other, so that a positive one is a higher binding energy. Its initial-state part is the change in the depth of the shell's Kohn–Sham level without a hole, and its final-state part is the rest, which is negative where the hole is better screened. Satellites, multiplets and vibrations are left out.", "method": "Plane-wave PAW DFT in VASP 6.6.1, in r²SCAN, HSE06 and PBEsol, all on that one structure, with a cutoff of 450 eV, real-space projectors, Gaussian smearing of 0.05 eV, the Γ point, and the Coulomb kernel cut off across the vacuum. The PAW files are O, Si_GW, H, Ga_d, C and N_GW. Each energy is the difference of two self-consistent total energies, with and without the hole (ΔSCF). The hole is spherical and has no spin, and the rest of the core is frozen. The runs have no spin. The electron leaves the slab. Our own classical correction turns the thin slab, with a hole in every cell, into a thick solid with one hole. It treats the hole as a charge in a layered dielectric (after Komsa and Pasquarello, Phys. Rev. Lett. 110, 095505, 2013), whose permittivity is the slab's own answer to a field in r²SCAN. With a hole the bands' fillings are held, with few or no empty bands, so VASP's warnings of too few bands and of their order are expected. The energy is minimised until a step gains under 3 meV, or for at most 16 steps (twice, if those still gain over 30), in PBEsol from the ground state's orbitals, and then in each other functional from the last one's. That aims at the state which grows out of the ground state, though where the hole pulls an empty level down, electrons can drift into it. Charges are Bader's, from critic2, and count the hole's own. They're only a rough guide to a shift, since a hole makes its atom's basin swell, and the border between two atoms of one element moves easily. So a species' gain of Bader electrons overstates what the hole draws from the slab, most of all where its atom is bonded to the surface. A bond here is a distance within about 0.4 Å of the sum of two covalent radii.", "scale": "The calculation gives only differences, so each functional is made to match one measured line of each element, which no shift depends on: Ga 2p3/2 at 1116.4 eV from the Fermi level in gallium (as given by the X-Ray Data Booklet), with HSE06 made to match r²SCAN on GaMe3 gas instead; N 1s at 405.52 eV in NH3 gas (as given by Jana and Herbert, 2023); C 1s at 290.84 eV in CH4 gas (as given by Wang and Chong, 2025); O 1s at 539.9 eV in H2O gas (as given by Ozaki et al., 2016); Si 2p3/2 at 107.1 eV in SiH4 gas (our estimate from the 107.3 eV that Ozaki et al., 2016 give for Si 2p, which we take for the doublet's centre). ", "known_errors": "Our lab check was on OH, water and small molecules on oxides, half of them on TiO₂. r²SCAN missed 14 measured shifts between two lines of one element in one sample by 0.30 eV on average, or 11% of their mean size (HSE06 by 0.31 eV and PBEsol by 0.29 eV), and by 1.1 at most, and had the right sign in 14 of the 14 of 0.2 eV or more. It missed 4 distances between lines of unlike elements by 0.34 eV on average, or 0.16% (HSE06 by 0.26 eV and PBEsol by 0.53 eV), and by 0.5 at most. That met our own marks. It had no case like this one, with such a species on this sort of substrate, so these values' errors may be larger. The scale of Ga is set in a metallic crystal, and carries over to other materials less well. On such scales r²SCAN's binding energies of gases were off from measurements by -0.1 to +0.1 eV for Sn, -1.2 to -0.3 eV for Ti, -1.1 to -0.3 eV for Cr, +0.3 to +0.4 eV for Fe and +0.2 to +0.9 eV for Co (at most 0.3%), and no other element was tested. A distance between such a line and another element's has that error too, and shifts between like compounds should be surer. On the molecules by which we chose the PAW files, r²SCAN's shifts differed on average from those of all-electron PySCF, whose whole core relaxes, by 0.04 eV for Ga (2%; 4 molecules; 0.29 eV in the final-state part alone), 0.04 eV for N (1%; 8 molecules; 0.02 eV in the final-state part alone), 0.05 eV for C (1%; 10 molecules; 0.03 eV in the final-state part alone), 0.03 eV for O (2%; 8 molecules; 0.05 eV in the final-state part alone) and 0.18 eV for Si (7%; 6 molecules; 0.11 eV in the final-state part alone). In tests on a few insulators and semiconductors, a line moved by 0.03 eV on average and 0.16 at most with the holes twice as far apart, at the same coverage (21 holes, in PBEsol); by 0.03 eV on average and 0.10 at most with a thicker slab (9 holes, in PBEsol); by 0.01 eV on average and 0.08 at most with a finer k-mesh (15 holes, in PBEsol); by 0.03 eV on average and 0.13 at most with a cutoff of 600 eV and exact projectors (9 holes, in r²SCAN). Between our thin slabs of one compound, the distance of the substrate's own lines from each other varies by up to about 0.4 eV (0.7 in SrTiO₃). No shift of a surface species from a free molecule was checked against measurements, and such a one also has the error of the face's vacuum level. The lines are for this coverage, and include the field of the species in the other cells. In three PBEsol tests outside metals, a quarter of the coverage moved a line by 0.14 to 0.37 eV, or 14 to 27% of the species' change to the vacuum level. A line also depends on its structure: bonds 0.02 Å shorter moved one molecule's Hf 4f by 0.22 eV.", "substrate": {"about": "Its own lines are of a hole on one atom near the clean slab's middle, which is only 4 Å under its outermost atoms, moved by their initial-state shifts to the mean of that element's atoms there.", "binding_energy_eV": {"Si 2p3/2": {"r²SCAN": 108.64, "HSE06": 108.69, "PBEsol": 108.4}, "O 1s": {"r²SCAN": 537.97, "HSE06": 537.95, "PBEsol": 537.94}}, "electronic_permittivity_in_the_slab's_middle_in_r²SCAN": 2.2, "change_of_the_vacuum_level_from_the_clean_face's_in_r²SCAN_eV": -0.4}, "lines": [{"line": "Ga 2p3/2", "atom": "Ga1", "which_is": "Ga in C2H7GaN, bonded to N and C, and to 2 O of the surface", "atoms_like_it_with_itself": 1, "bond_lengths_ang": {"N": [1.9], "C": [1.95], "surface O": [1.85, 2.14]}, "height_over_the_clean_face's_outermost_heavy_atom_ang": 0.9, "binding_energy_eV": {"r²SCAN": 1123.52, "HSE06": 1123.6, "PBEsol": 1123.36}, "shifts": [{"from": "free GaEt3's Ga bonded to 3 C", "eV": {"r²SCAN": 0.76, "HSE06": 0.83, "PBEsol": 0.7}, "initial-state_part_in_r²SCAN_eV": 0.98, "final-state_part_in_r²SCAN_eV": -0.22}], "in_r²SCAN": {"bader_charge_without_and_with_the_hole_e": [1.6, 1.93], "species'_gain_of_bader_electrons_with_the_hole": 0.25, "correction_for_the_hole's_images_already_included_eV": 2.15}}, {"line": "N 1s", "atom": "N2", "which_is": "N in C2H7GaN, bonded to 2 H and Ga", "atoms_like_it_with_itself": 1, "bond_lengths_ang": {"H": [1.01, 1.02], "Ga": [1.9]}, "hydrogen_bonds": ["accepted from O, 1.62 Å from the H"], "height_over_the_clean_face's_outermost_heavy_atom_ang": 1.1, "binding_energy_eV": {"r²SCAN": 404.37, "HSE06": 404.39, "PBEsol": 404.42}, "shifts": [{"from": "free NH3's N bonded to 3 H", "eV": {"r²SCAN": -1.15, "HSE06": -1.13, "PBEsol": -1.1}, "initial-state_part_in_r²SCAN_eV": 0.96, "final-state_part_in_r²SCAN_eV": -2.11}], "in_r²SCAN": {"bader_charge_without_and_with_the_hole_e": [-1.37, -1.26], "species'_gain_of_bader_electrons_with_the_hole": 0.18, "correction_for_the_hole's_images_already_included_eV": 2.17}}, {"line": "C 1s", "atom": "C3", "which_is": "C in C2H7GaN, bonded to 2 H, C and Ga", "atoms_like_it_with_itself": 1, "bond_lengths_ang": {"H": [1.09, 1.09], "C": [1.53], "Ga": [1.95]}, "height_over_the_clean_face's_outermost_heavy_atom_ang": 2.2, "binding_energy_eV": {"r²SCAN": 289.95, "HSE06": 289.98, "PBEsol": 290.05}, "shifts": [{"from": "free GaEt3's C bonded to 2 H, C and Ga", "eV": {"r²SCAN": 0.46, "HSE06": 0.46, "PBEsol": 0.44}, "initial-state_part_in_r²SCAN_eV": 0.96, "final-state_part_in_r²SCAN_eV": -0.5}], "in_r²SCAN": {"bader_charge_without_and_with_the_hole_e": [-0.34, -1.17], "species'_gain_of_bader_electrons_with_the_hole": 0.14, "correction_for_the_hole's_images_already_included_eV": 2.26}}, {"line": "C 1s", "atom": "C4", "which_is": "C in C2H7GaN, bonded to 3 H and C", "atoms_like_it_with_itself": 1, "bond_lengths_ang": {"H": [1.09, 1.09, 1.09], "C": [1.53]}, "height_over_the_clean_face's_outermost_heavy_atom_ang": 1.8, "binding_energy_eV": {"r²SCAN": 290.32, "HSE06": 290.33, "PBEsol": 290.31}, "shifts": [{"from": "free GaEt3's C bonded to 3 H and C", "eV": {"r²SCAN": 0.0, "HSE06": 0.0, "PBEsol": -0.04}, "initial-state_part_in_r²SCAN_eV": 0.6, "final-state_part_in_r²SCAN_eV": -0.6}], "in_r²SCAN": {"bader_charge_without_and_with_the_hole_e": [0.01, -1.06], "species'_gain_of_bader_electrons_with_the_hole": 0.08, "correction_for_the_hole's_images_already_included_eV": 2.25}}, {"line": "O 1s", "atom": "O5", "which_is": "surface O bonded to H and Si, and to Ga of the species", "atoms_like_it_with_itself": 1, "bond_lengths_ang": {"H": [0.98], "Si": [1.67], "species Ga": [2.14]}, "hydrogen_bonds": ["donated to O, 2.03 Å from the H"], "height_over_the_clean_face's_outermost_heavy_atom_ang": -0.1, "binding_energy_eV": {"r²SCAN": 539.31, "HSE06": 539.31, "PBEsol": 539.2}, "shifts": [{"from": "the substrate's own line", "eV": {"r²SCAN": 1.34, "HSE06": 1.36, "PBEsol": 1.26}, "initial-state_part_in_r²SCAN_eV": 1.27, "final-state_part_in_r²SCAN_eV": 0.07}], "in_r²SCAN": {"bader_charge_without_and_with_the_hole_e": [-1.47, -0.94], "correction_for_the_hole's_images_already_included_eV": 2.04}}, {"line": "O 1s", "atom": "O6", "which_is": "surface O bonded to Si, and to Ga of the species", "atoms_like_it_with_itself": 1, "bond_lengths_ang": {"Si": [1.6], "species Ga": [1.85]}, "height_over_the_clean_face's_outermost_heavy_atom_ang": -0.4, "binding_energy_eV": {"r²SCAN": 536.85, "HSE06": 536.82, "PBEsol": 536.91}, "shifts": [{"from": "the substrate's own line", "eV": {"r²SCAN": -1.12, "HSE06": -1.13, "PBEsol": -1.04}, "initial-state_part_in_r²SCAN_eV": -0.62, "final-state_part_in_r²SCAN_eV": -0.5}], "in_r²SCAN": {"bader_charge_without_and_with_the_hole_e": [-1.5, -0.85], "correction_for_the_hole's_images_already_included_eV": 2.04}}], "agreement_of_the_functionals": {"shifts_whose_sign_they_agree_on": 5, "shifts_whose_sign_they_disagree_on": 0, "other_shifts_within_0.1_eV_of_zero_in_one_or_more": 1, "their_mean_span": "0.07 eV, or 9% of the shifts' mean size"}, "clean_face's_top_atoms'_binding_energies_in_r²SCAN_eV": ["O bonded to H and Si, 0.3 Å deep: 538.52", "O bonded to 2 Si, 1.3 Å deep: 538.13", "O bonded to 2 Si, 1.9 Å deep: 538.04", "O bonded to 2 Si, 2.9 Å deep: 537.98"], "structure": {"about": "In Å, with z along the outward normal. The atoms with lines are numbered, and the rest of the species and the slab's nearest atoms follow.", "cell_ang": [[12.857, 0.0, 0.0], [-2.052, 12.692, 0.0], [0.0, 0.0, 22.0]], "atoms": ["Ga1 0.00 0.00 0.00", "N2 0.18 -1.87 0.22", "C3 0.16 1.45 1.29", "C4 1.07 2.60 0.84", "O5 1.86 0.20 -1.03", "O6 -1.29 0.28 -1.29", "H 0.73 3.05 -0.10", "H 1.08 3.40 1.58", "H 2.09 2.27 0.69", "H -0.85 1.82 1.49", "H 0.52 1.04 2.23", "H 0.37 -2.15 1.18", "H -0.69 -2.34 -0.04", "H 2.21 -0.72 -1.09", "Si -1.61 -0.44 -2.69", "H 1.32 -2.53 -0.73", "Si 2.18 1.08 -2.42", "H -1.66 2.58 -0.91", "O 2.41 -0.03 -3.56", "O 0.85 1.95 -2.69", "O -1.11 0.56 -3.88", "O 2.13 -2.73 -1.34", "O -0.81 -1.85 -2.80", "O -3.16 -0.82 -2.93", "O 3.43 2.08 -2.25", "O -1.90 3.51 -0.94", "O -1.97 -4.19 -2.23", "Si -0.32 1.97 -3.83", "O -0.32 5.31 -2.23", "Si -0.95 -3.40 -3.22", "Si -1.57 4.29 -2.33", "O 4.57 -1.20 -2.66", "Si 3.45 -1.24 -3.83"]}, "run_times": ["the ground state of a slab in VASP, in PBEsol and then r²SCAN and then HSE06, with its answer to a field (122 atoms): 1,199 s on 16 vCPUs (AMD EPYC).", "a core hole of a slab in VASP, in PBEsol and then r²SCAN and then HSE06, 6 runs (122 atoms): 622 to 1,152 s each on 16 vCPUs (AMD EPYC, Intel Xeon)."]}